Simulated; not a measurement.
{"material": "amorphous SiO₂/largely crystalline HfO₂ with an oxide layer of 50% Rb and 50% Tb", "family": "dipole layers between amorphous silica and largely crystalline hafnia", "design": {"dopant": "Rb", "codopant": "Tb", "share": 50}, "added_cations_1e14_per_cm2": {"Rb": 3.63, "Tb": 3.63}, "method": "Learned potentials made this structure. NEP89 quenched the two films, and PET-MAD relaxed them, and then, with every mass set to 25 u, melted the middle of the stack at 5000 K, held it at 3200 K for 4.5 ps, cooled it to 1400 K in 9 ps and then to 100 K, and relaxed it. r²SCAN in our DFT code at 500 eV (PAW, Γ point, dipole correction) then relaxed it for up to 12 steps, towards 0.12 eV/Å. Atoms tagged 0 stayed where the potentials put them, and those tagged 2 moved as one body. The undoped stacks' and crystalline oxides' values were calculated beforehand in our DFT code, with the same PAW files. A threshold shift is the vacuum step of a blank, which is the same stack with a layer of HfO₂, less this stack's. The learned potential is poor for open 4f shells, so it melted Y in place of Tb, and only the DFT relaxation tells the two apart. There Tb is trivalent, with its 4f electrons held in the core, so their levels are left out of the gap.", "check_against_measurements": "This method missed its check: for six elements, differences between mean shifts were 0.32 V off, where 0.25 was allowed and predicting no change gives 0.44. That supports a large change's direction, and not its size. The other quantities are unchecked. No measured shift was compared for Rb. No measured shift was compared for Tb.", "limits": "There is no silicon channel, gate metal or fixed charge, and the layer was put at the interface by hand. The potentials have no explicit long-range electrostatics. PET-MAD's energies favour large dipoles more than r²SCAN's do, so it probably exaggerates differences between layers. The slab's free faces can set its gap. The melt's height is fixed by an assumed volume for each oxide, which the added thickness mostly repeats.", "note": "This is one small glass. Its step scatters from glass to glass by 0.6 to 1.2 V, depending on the layer, so only the mean of many is a prediction. A state's shares are as our DFT code divides it among the atoms, and another division would give other shares.", "caution": "Some of these results are doubtful; see the notes after them.", "zero_of_the_shifts": "The blank only adds HfO₂ to HfO₂, which should shift nothing, yet its vacuum step lies 0.26 ± 0.05 V from that of the stack with no layer, for an unknown cause. So the zero of these shifts is unsure by about that much, and those from the blank were mostly more negative than the measured ones.", "threshold_shift_of_all_cells_V": {"mean": -1.155, "standard_error": 0.095, "cells": 125, "mean_from_the_stack_with_no_layer": -0.887}, "r2SCAN": {"vacuum_step_hafnia_less_silica_eV": -0.649, "slab_gap_eV": 3.533, "highest_filled_state_shares": {"O": 0.96, "Si": 0.0, "Hf": 0.04, "Tb": 0.0, "Rb": 0.0}, "lowest_empty_state_shares": {"O": 0.45, "Si": 0.0, "Hf": 0.5, "Tb": 0.03, "Rb": 0.02}, "threshold_shift_V": -1.18, "largest_force_left_eV_per_angstrom": 0.099, "dopants": {"Rb": {"effective_coordination_number": 6.38, "oxygen_bond_angstrom": 2.936, "share_of_its_oxygens_on_Si": 0.37, "share_of_its_oxygens_on_Hf": 0.63}, "Tb": {"effective_coordination_number": 5.39, "oxygen_bond_angstrom": 2.271, "share_of_its_oxygens_on_Si": 0.5, "share_of_its_oxygens_on_Hf": 0.56}}, "Si_O_Si_bridges": 43, "oxygens_on_one_Si": 10, "O_O_bonds": 0}, "structure_from_the_learned_potentials": {"cell_angstrom": [10.5, 10.5, 29.0], "elements": "O O Si O O Si O O O O Si Si O Si O O Si Si Si O Si O O O Si Si O O O O Si Si O O O O Si O O O O O Si O Si Si O Si O O O O Si O O O O O O O O Si O Si Si Si O O Si O O O O O Hf O O O O O O Hf Hf Hf Hf O Hf Hf O O O O O O O Hf O Hf O O O O O O Hf O Hf Hf O O Hf O Hf O O O O O Hf Hf Hf O O Hf O O O Hf O O O Hf Hf O O Hf O O O O Hf Hf O O O O Tb Rb O Tb Tb O Rb Rb O O O Tb Rb O", "tags": "1001110011011110011100101001010001101000000101000011000101100111111101012112212121111221111122222121122112221122212211111111222211122122121122221111111111111111", "positions_angstrom": [[0.18, 2.853, 11.004], [4.109, 6.675, 7.22], [1.584, 4.051, 7.743], [0.665, 6.862, 13.792], [7.087, 5.479, 11.081], [1.408, 3.926, 10.882], [2.352, 7.379, 5.466], [8.678, 5.124, 7.36], [3.944, 1.499, 10.073], [8.682, 3.493, 9.437], [1.629, 8.667, 6.187], [7.955, 5.054, 12.376], [5.98, 7.836, 13.229], [1.662, 9.206, 9.262], [8.392, 9.594, 12.3], [1.655, 8.47, 7.813], [7.398, 9.168, 8.276], [2.758, 9.312, 13.336], [7.709, 10.411, 11.103], [2.697, 3.219, 11.568], [3.836, 0.393, 6.045], [2.869, 3.189, 7.275], [3.376, 7.829, 13.034], [0.127, 3.354, 7.579], [4.736, 6.949, 12.723], [7.943, 5.652, 5.996], [7.91, 9.407, 5.176], [0.638, 8.57, 10.278], [6.96, 10.434, 7.356], [3.301, 9.377, 9.659], [5.672, 6.67, 7.639], [6.789, 10.482, 5.735], [5.194, 10.15, 5.495], [1.618, 0.384, 8.982], [3.84, 10.398, 12.837], [5.534, 3.272, 6.401], [0.193, 5.456, 13.164], [0.074, 8.82, 5.699], [6.182, 8.06, 8.335], [6.534, 6.389, 6.308], [7.602, 4.289, 5.124], [2.514, 9.981, 5.793], [3.943, 3.288, 6.045], [6.159, 0.187, 11.458], [9.007, 8.393, 5.902], [5.242, 0.661, 12.705], [3.984, 0.674, 7.65], [2.973, 6.073, 6.214], [8.116, 2.613, 7.026], [3.692, 1.853, 5.291], [8.381, 3.506, 12.09], [1.731, 4.305, 9.358], [9.042, 3.619, 7.874], [3.614, 4.779, 5.391], [7.008, 1.477, 5.09], [4.758, 6.415, 11.144], [8.846, 6.849, 5.349], [1.135, 5.202, 11.825], [0.036, 4.192, 14.084], [8.65, 8.45, 7.5], [5.913, 5.393, 8.608], [3.273, 0.426, 9.08], [8.588, 1.259, 10.896], [9.069, 2.783, 10.817], [4.154, 2.717, 11.085], [5.681, 5.346, 10.278], [9.287, 6.006, 12.367], [5.033, 3.877, 10.434], [7.038, 2.917, 5.86], [7.808, 9.571, 9.75], [1.665, 5.462, 6.965], [6.079, 0.442, 14.076], [0.482, 5.969, 23.903], [0.022, 2.647, 19.943], [2.52, 5.74, 17.753], [8.122, 7.71, 21.894], [5.402, 0.715, 22.089], [4.528, 10.098, 17.167], [8.167, 2.458, 23.849], [0.862, 9.588, 20.027], [0.477, 2.469, 23.908], [5.884, 5.062, 15.168], [2.334, 8.385, 19.637], [5.898, 6.308, 18.202], [0.782, 4.521, 19.933], [0.475, 9.472, 23.91], [6.875, 4.209, 23.476], [4.722, 0.42, 19.217], [7.332, 7.571, 18.797], [3.639, 1.542, 15.618], [9.5, 7.978, 17.388], [5.318, 4.991, 19.561], [8.123, 4.207, 21.891], [8.167, 9.455, 23.855], [5.402, 4.214, 22.086], [1.624, 7.72, 23.48], [0.152, 0.717, 22.092], [0.562, 0.85, 19.091], [2.872, 7.726, 21.894], [9.202, 0.304, 18.716], [3.998, 9.343, 20.202], [8.122, 0.706, 21.896], [5.402, 7.718, 22.088], [2.703, 0.945, 18.653], [7.918, 9.506, 18.065], [0.15, 7.719, 22.094], [4.286, 2.465, 22.375], [6.873, 7.71, 23.479], [6.122, 3.109, 15.436], [5.445, 2.037, 17.867], [1.622, 0.719, 23.484], [8.172, 5.954, 23.849], [9.538, 2.464, 22.378], [4.555, 2.218, 20.257], [5.726, 2.463, 23.903], [2.918, 9.471, 23.854], [0.692, 1.036, 17.028], [4.369, 4.82, 17.035], [4.37, 3.49, 18.751], [9.052, 6.317, 18.378], [5.578, 1.26, 15.988], [5.886, 6.902, 16.171], [2.28, 6.606, 16.042], [2.518, 0.333, 16.738], [2.873, 4.218, 21.89], [2.923, 5.97, 23.844], [2.92, 2.473, 23.852], [9.54, 5.964, 22.377], [7.192, 10.22, 16.337], [2.053, 8.884, 17.575], [1.853, 6.403, 19.607], [9.536, 9.466, 22.381], [6.871, 0.71, 23.481], [2.415, 3.911, 18.751], [5.729, 5.963, 23.9], [4.29, 5.966, 22.372], [9.5, 8.847, 14.503], [0.152, 4.214, 22.092], [9.656, 5.739, 20.213], [3.978, 7.178, 18.251], [1.627, 4.217, 23.478], [4.285, 9.467, 22.379], [5.725, 9.463, 23.907], [2.873, 0.724, 21.897], [7.585, 5.198, 17.616], [4.62, 5.633, 13.75], [7.412, 9.073, 14.309], [9.228, 3.213, 16.279], [2.545, 9.393, 15.012], [10.254, 8.296, 12.235], [3.967, 8.086, 16.225], [7.348, 5.172, 13.859], [10.326, 1.299, 13.526], [2.733, 3.754, 14.381], [4.897, 2.227, 12.446], [1.32, 9.644, 12.786], [0.273, 5.188, 17.938], [0.546, 8.063, 15.721], [7.549, 2.561, 19.683], [6.563, 10.297, 19.218]]}, "structure_after_r2SCAN": {"cell_angstrom": [10.5, 10.5, 29.0], "elements": "O O Si O O Si O O O O Si Si O Si O O Si Si Si O Si O O O Si Si O O O O Si Si O O O O Si O O O O O Si O Si Si O Si O O O O Si O O O O O O O O Si O Si Si Si O O Si O O O O O Hf O O O O O O Hf Hf Hf Hf O Hf Hf O O O O O O O Hf O Hf O O O O O O Hf O Hf Hf O O Hf O Hf O O O O O Hf Hf Hf O O Hf O O O Hf O O O Hf Hf O O Hf O O O O Hf Hf O O O O Tb Rb O Tb Tb O Rb Rb O O O Tb Rb O", "tags": "1001110011011110011100101001010001101000000101000011000101100111111101012112212121111221111122222121122112221122212211111111222211122122121122221111111111111111", "positions_angstrom": [[0.327, 2.888, 10.98], [4.109, 6.675, 7.22], [1.584, 4.051, 7.743], [0.819, 6.728, 13.805], [7.286, 5.448, 10.982], [1.586, 3.912, 10.854], [2.352, 7.379, 5.466], [8.678, 5.124, 7.36], [4.109, 1.43, 10.056], [8.739, 3.419, 9.436], [1.629, 8.667, 6.187], [8.174, 5.002, 12.258], [6.076, 7.817, 13.274], [1.689, 9.229, 9.247], [8.544, 9.466, 12.25], [1.655, 8.47, 7.813], [7.398, 9.168, 8.276], [3.014, 9.21, 13.202], [7.93, 10.362, 11.073], [2.856, 3.145, 11.5], [3.836, 0.393, 6.045], [2.869, 3.189, 7.275], [3.517, 7.678, 12.967], [0.127, 3.354, 7.579], [4.915, 6.853, 12.724], [7.943, 5.652, 5.996], [7.91, 9.407, 5.176], [0.637, 8.608, 10.232], [6.96, 10.434, 7.356], [3.33, 9.345, 9.636], [5.672, 6.67, 7.639], [6.789, 10.482, 5.735], [5.194, 10.15, 5.495], [1.68, 0.411, 9.017], [4.113, 10.228, 12.625], [5.534, 3.272, 6.401], [0.418, 5.348, 13.099], [0.074, 8.82, 5.699], [6.182, 8.06, 8.335], [6.534, 6.389, 6.308], [7.602, 4.289, 5.124], [2.514, 9.981, 5.793], [3.943, 3.288, 6.045], [6.406, 0.276, 11.364], [9.007, 8.393, 5.902], [5.465, 0.58, 12.636], [3.984, 0.674, 7.65], [2.973, 6.073, 6.214], [8.116, 2.613, 7.026], [3.692, 1.853, 5.291], [8.487, 3.416, 12.046], [1.813, 4.331, 9.331], [9.042, 3.619, 7.874], [3.614, 4.779, 5.391], [7.008, 1.477, 5.09], [4.936, 6.339, 11.151], [8.846, 6.849, 5.349], [1.433, 5.199, 11.804], [0.272, 4.043, 13.956], [8.65, 8.45, 7.5], [5.913, 5.393, 8.608], [3.334, 0.401, 9.096], [8.894, 1.155, 10.886], [9.228, 2.719, 10.79], [4.328, 2.64, 11.077], [5.832, 5.286, 10.267], [9.559, 5.869, 12.2], [5.242, 3.797, 10.464], [7.038, 2.917, 5.86], [7.922, 9.543, 9.711], [1.665, 5.462, 6.965], [6.323, 0.296, 13.974], [1.106, 5.818, 23.677], [0.527, 2.506, 19.774], [2.992, 5.64, 17.539], [8.746, 7.559, 21.668], [6.026, 0.564, 21.864], [5.003, 10.023, 16.97], [8.791, 2.307, 23.623], [1.424, 9.408, 19.863], [1.101, 2.318, 23.682], [6.235, 4.977, 15.096], [2.91, 8.221, 19.469], [6.398, 6.292, 18.075], [1.314, 4.372, 19.726], [1.099, 9.321, 23.684], [7.499, 4.059, 23.25], [5.222, 0.328, 19.04], [7.841, 7.502, 18.665], [4.074, 1.518, 15.507], [9.975, 7.889, 17.264], [5.696, 5.012, 19.431], [8.747, 4.056, 21.665], [8.791, 9.304, 23.629], [6.026, 4.064, 21.86], [2.248, 7.569, 23.254], [0.776, 0.566, 21.866], [1.093, 0.693, 18.988], [3.496, 7.575, 21.668], [9.735, 0.138, 18.615], [4.584, 9.192, 19.974], [8.746, 0.556, 21.67], [6.026, 7.567, 21.862], [3.194, 0.823, 18.528], [8.418, 9.424, 17.911], [0.774, 7.568, 21.868], [4.911, 2.314, 22.149], [7.497, 7.559, 23.253], [6.62, 3.039, 15.278], [5.93, 1.983, 17.716], [2.246, 0.568, 23.258], [8.796, 5.803, 23.623], [10.162, 2.313, 22.152], [5.1, 2.13, 20.062], [6.35, 2.312, 23.677], [3.542, 9.32, 23.628], [1.159, 0.923, 16.914], [4.855, 4.729, 16.855], [4.868, 3.435, 18.613], [9.552, 6.205, 18.228], [6.015, 1.218, 15.848], [6.4, 6.856, 16.044], [2.718, 6.526, 15.852], [2.983, 0.249, 16.597], [3.497, 4.067, 21.664], [3.547, 5.819, 23.618], [3.544, 2.322, 23.626], [10.164, 5.813, 22.151], [7.667, 10.218, 16.213], [2.556, 8.783, 17.4], [2.383, 6.25, 19.413], [10.16, 9.316, 22.155], [7.495, 0.559, 23.255], [2.904, 3.78, 18.512], [6.353, 5.812, 23.674], [4.914, 5.815, 22.146], [9.81, 8.82, 14.422], [0.776, 4.063, 21.866], [10.214, 5.61, 20.014], [4.44, 7.102, 18.02], [2.251, 4.066, 23.252], [4.909, 9.316, 22.153], [6.349, 9.312, 23.681], [3.497, 0.573, 21.671], [8.034, 5.106, 17.535], [4.874, 5.541, 13.746], [7.689, 8.931, 14.316], [9.632, 3.05, 16.219], [2.91, 9.374, 14.868], [10.428, 8.191, 12.221], [4.414, 8.005, 15.977], [7.63, 5.25, 13.738], [10.59, 1.192, 13.452], [2.978, 3.683, 14.333], [5.017, 2.137, 12.464], [1.559, 9.53, 12.698], [0.757, 5.089, 17.722], [0.955, 8.039, 15.613], [8.084, 2.406, 19.512], [7.072, 10.228, 19.042]]}, "notes_on_the_results": {"known_limit": "Where our DFT code holds a lanthanide's 4f shell in the core, it uses pslibrary's PAW files with an added f projector. That projector was set by agreement with VASP, so a repeat in VASP isn't wholly independent. "}, "run_times": ["melt and quench of 2 cells with the learned potential PET-MAD, 64 runs (160 atoms): 2,003 to 4,885 s each on 4 vCPUs (AMD EPYC, Intel Xeon).", "r²SCAN relaxation in our DFT code, 125 runs (160 atoms): 117 to 984 s each on 16 vCPUs (AMD EPYC, Intel Xeon).", "HSE06 single point in our DFT code, 4 runs (160 atoms): 508 to 634 s each on 16 vCPUs (AMD EPYC)."]}